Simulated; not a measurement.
{"property": "hyperfine couplings of a paramagnetic defect, as ESR and ENDOR would see them", "host": "rock-salt MgO", "formula": "MgO", "defect": "Sc on a site of Mg next to a vacancy of Mg", "symbol": "Sc_Mg–v_Mg", "charge": 1, "spin_S": "1", "method": "Every coupling is calculated by DFT, and not measured, in the plane-wave PAW program VASP 6.6.1 (a patched build), with the tensors as in Szász, Hornos, Marsman and Gali (Phys. Rev. B 88, 075202). Each is under its method's name: the screened hybrid HSE06; DD-PBE0, an unscreened hybrid with a share of 1/ε∞ = 0.333 of exact exchange (with ε∞ from r²SCAN in our DFT code); the meta-GGA r²SCAN; or the GGA PBEsol. With less exact exchange a trapped carrier tends to spread further. The cell has 160 sites, on r²SCAN's lattice from our DFT code, with the Γ point alone, a cutoff of 405 eV and the PAW files Mg_pv, O and Sc_sv. The starting structure and the spin came from an earlier search over sites, shapes and spins, in r²SCAN and HSE06 in our DFT code. HSE06 relaxed it at that spin, aiming at forces under 0.05 eV/Å. Each method was then made self-consistent at that one structure and spin, from HSE06's orbitals. The contact term includes VASP's perturbative term for the core's polarisation at O and Sc, which VASP finds with a GGA's potential in every method. It leaves out the frozen core's polarisation at Mg. No zero-field splitting is given, since this method can't give one for spins on heavier atoms or on separate anions. The calculation is scalar-relativistic, with no spin–orbit coupling, and so has no g shift and no orbital term. It has no vibrations either. Nuclear spins, moments and abundances are from EasySpin's table, after Stone (IAEA INDC(NDS)-0658 and 0650).", "lab_check": "For nuclei other than transition-metal guests' own, the method passed its check against 73 measured couplings of 45 centres: HSE06's median error in a coupling's size was 7%, with 65 within 30%. DD-PBE0's was 7%, r²SCAN's 10% and PBEsol's 19%. HSE06's median error in 16 measured quadrupole couplings' sizes was 8%, and 58 of 71 centres had the point group of their source's model. Signs weren't checked, and many of the measured values were read from abstracts or from others' tables. Another 8 measured centres have no finished calculation.", "known_error": "In tests in HSE06 on a few centres, the largest coupling of the atom with the most spin changed by up to 7% in a cell twice as large (5 centres, in SiC, AlN, Si₃N₄ and HfO₂), by up to 3% with a higher cutoff and finer grids (9 centres), and by under 1% when relaxed further (10). In the first two of those tests, weaker couplings changed by up to 11% and 6%. All of those were at the Γ point. For five more centres in smaller cells of InGaZnO₄, In₂O₃ and ZnO, three of them at a mean-value point, the higher cutoff and finer grids changed none by over 4%. In narrower gaps the spin reaches further, and the errors are larger: for Se⁺ in Si, in PBEsol, 512 sites on a mesh changed the nearest Si's coupling by about 20%, and a weaker one by over a factor of two. Each PAW file was tested on a few small radicals or free ions, against all-electron X2C in PySCF in the same functional, with the coupling's operator by our own code. Each isotope below has VASP's error in a for the worst test with s-like spin, and for the worst with pure p or d spin, whose a comes from polarisation alone, where there was such a test. Those errors are percentages of the all-electron HSE06 value, and a positive one lies on the side away from zero. With p or d spin, much of r²SCAN's and PBEsol's difference from HSE06 in a is this error in the core's treatment, so b and the atoms' spins compare the functionals more fairly. The field gradients weren't tested in that way. Quadrupole couplings of B, Zn, Ga, Ge and In may be somewhat off. Searching 61 defects again, with three times the random moves, found a lower state at 7 of their 183 stable charges (4%).", "definitions": "Couplings are for H = S·A·I, with the state's whole spin S, and include the sign of the isotope's magnetic moment. The isotropic part a is the contact term. The axial part b is half of the dipolar principal value of largest size, so an axial tensor has a + 2b along its axis and a − b across it. At g = 2, 28.0 MHz splits a line by 1 mT. Vzz is the electric field gradient's principal value of largest size, and η is |Vxx − Vyy|/|Vzz|. In the methods other than HSE06, b and Vzz are from the principal values whose axes lie nearest to HSE06's. An atom's spin is the net spin, in electrons, of all the space that is nearer to it than to any other atom, so a vacancy's is shared among its neighbours. The parts by angular momentum are those within its PAW sphere, which misses much of a diffuse orbital and can take in some of a neighbour's. Places are in Å from the defect's middle. They and the axes are in the Cartesian frame of the primitive cell below. A small v is a vacancy.", "notes": ["DD-PBE0 gathers the spin more tightly, and has a force of 0.2 eV/Å at this structure. In a host that screens so weakly HSE06 can still spread a hole too far."], "structure_in_HSE06": {"in_words": "One Sc lies on a 6-fold site of Mg, with 6 O at 2.04 to 2.18 Å. A 6-fold site of Mg is empty, 2.86 Å from the Sc.", "atoms_as_element_x_y_z_spin": ["Sc 0.00 1.01 -1.01 0.00", "O 0.00 1.22 1.02 0.01", "O 0.00 -1.02 -1.22 0.01", "O 2.10 1.08 -1.08 0.00", "O -2.10 1.08 -1.08 0.00", "O 0.00 -1.02 3.11 0.76", "O 0.00 -3.12 1.02 0.76", "O 0.00 3.19 -1.10 0.00", "O 0.00 1.10 -3.19 0.00", "O 2.21 -1.02 1.02 0.11", "O -2.21 -1.02 1.02 0.11", "Mg -2.09 -1.05 -1.04 0.00", "Mg 2.09 -1.05 -1.05 0.00", "Mg 2.09 1.05 1.05 0.00", "Mg -2.10 1.05 1.05 0.00"]}, "spin_on_all_atoms_by_element": {"HSE06": {"Mg": -0.04, "O": 2.04, "Sc": 0.0}, "DD-PBE0": {"Mg": -0.03, "O": 2.03, "Sc": 0.0}, "r²SCAN": {"Mg": -0.04, "O": 2.04, "Sc": 0.0}, "PBEsol": {"Mg": -0.02, "O": 2.02, "Sc": 0.0}}, "isotopes": {"⁴⁵Sc": {"I": "7/2", "γ/2π_MHz/T": 10.359, "Q_barn": -0.22, "natural_abundance_percent": 100.0, "tests_on_radicals": {"with pure d spin": {"all_electron_a_in_HSE06_MHz": -230, "VASP's_error_percent": {"HSE06": 3, "r²SCAN": -24, "PBEsol": 4}}, "with s-like spin": {"all_electron_a_in_HSE06_MHz": 1569, "VASP's_error_percent": {"HSE06": -4, "r²SCAN": 1, "PBEsol": -4}}, "VASP's_error_in_b_in_HSE06_percent": 13}}, "¹⁷O": {"I": "5/2", "γ/2π_MHz/T": -5.774, "Q_barn": -0.0256, "natural_abundance_percent": 0.038, "tests_on_radicals": {"with s-like spin": {"all_electron_a_in_HSE06_MHz": -275, "VASP's_error_percent": {"HSE06": 3, "r²SCAN": 15, "PBEsol": 6}}, "with pure p spin": {"all_electron_a_in_HSE06_MHz": -58.8, "VASP's_error_percent": {"HSE06": 5, "r²SCAN": 69, "PBEsol": 19}}, "VASP's_error_in_b_in_HSE06_percent": 2}}, "²⁵Mg": {"I": "5/2", "γ/2π_MHz/T": -2.608, "Q_barn": 0.199, "natural_abundance_percent": 10.0, "tests_on_radicals": {"with s-like spin": {"all_electron_a_in_HSE06_MHz": -177, "VASP's_error_percent": {"HSE06": 0, "r²SCAN": -6, "PBEsol": 0}}, "VASP's_error_in_b_in_HSE06_percent": 1}}}, "about_the_shells": "No symmetry was imposed on the runs. The approximate point group has those of the crystal's operations that keep the nearby atoms within 0.07 Å (0.2 Å in a flexible network, if its bonds match), and the main spins and their couplings within 15%, in HSE06 or on a mesh if one was run. Spins and tensors are averaged over it, since the supercell and its k-point often have less symmetry than the defect. Where they split like nuclei by more than that, the group found is too low. A shell is the nuclei of one element that lie about as far from the defect's middle and whose principal values match within about 5% of the largest, by symmetry or by chance. Its values are their mean, and its place, neighbours and axis are those of one of them. Only the defect's own atoms, those with the most spin and the most strongly coupled are given, and none that lies nearly as close to the defect's image in the next cell. The values are for one frozen structure, whose spin can be gathered on fewer atoms than ESR finds. A real centre that hops or tunnels between like distortions shows their average, and one on another of the host's sites may differ.", "approximate_point_group": "C2v", "shells": [{"nucleus": "⁴⁵Sc", "count": 1, "role": "the defect's own", "place_Å": "0.00 1.01 -1.01", "from_the_nearest_atom_with_the_most_spin_Å": 4.6, "neighbours": "6 O at 2.04 to 2.18 Å", "spin_on_each_atom": {"HSE06": 0.0, "DD-PBE0": 0.0, "r²SCAN": -0.001, "PBEsol": 0.0}, "isotropic_a_MHz": {"HSE06": -0.1, "DD-PBE0": -0.09, "r²SCAN": -0.14, "PBEsol": -0.16}, "core's_part_of_a_in_HSE06_MHz": 0.04, "axial_b_MHz": {"HSE06": 0.13, "DD-PBE0": 0.14, "r²SCAN": 0.15, "PBEsol": 0.18}, "principal_values_in_HSE06_MHz": [-0.33, 0.17, -0.13], "axis_of_b_in_HSE06": "0.00 0.71 -0.71", "quadrupole_coupling_eQVzz/h_MHz": {"HSE06": 7.58, "DD-PBE0": 7.51, "r²SCAN": 7.83, "PBEsol": 7.89}, "η_in_HSE06": 0.78}, {"nucleus": "¹⁷O", "count": 2, "role": "the one with the most spin in HSE06", "place_Å": "0.00 -3.12 1.02", "neighbours": "5 Mg at 2.12 to 2.23 Å", "spin_on_each_atom": {"HSE06": 0.76, "DD-PBE0": 0.834, "r²SCAN": 0.603, "PBEsol": 0.483}, "spin_in_its_sphere_in_HSE06": {"s": 0.011, "p": 0.61}, "isotropic_a_MHz": {"HSE06": -22.9, "DD-PBE0": -26.0, "r²SCAN": -37.8, "PBEsol": -11.4}, "core's_part_of_a_in_HSE06_MHz": 47.6, "axial_b_MHz": {"HSE06": -56.2, "DD-PBE0": -61.2, "r²SCAN": -44.3, "PBEsol": -32.6}, "principal_values_in_HSE06_MHz": [-135, 34.0, 32.6], "axis_of_b_in_HSE06": "0.00 1.00 0.01", "quadrupole_coupling_eQVzz/h_MHz": {"HSE06": -14.1, "DD-PBE0": -15.6, "r²SCAN": -10.7, "PBEsol": -7.52}, "η_in_HSE06": 0.02}, {"nucleus": "¹⁷O", "count": 2, "place_Å": "2.21 -1.02 1.02", "from_the_nearest_atom_with_the_most_spin_Å": 3.04, "neighbours": "5 Mg at 2.04 to 2.08 Å", "spin_on_each_atom": {"HSE06": 0.111, "DD-PBE0": 0.073, "r²SCAN": 0.159, "PBEsol": 0.154}, "spin_in_its_sphere_in_HSE06": {"s": 0.003, "p": 0.098}, "isotropic_a_MHz": {"HSE06": -6.34, "DD-PBE0": -5.79, "r²SCAN": -10.3, "PBEsol": -3.87}, "core's_part_of_a_in_HSE06_MHz": 7.77, "axial_b_MHz": {"HSE06": -8.44, "DD-PBE0": -5.72, "r²SCAN": -11.4, "PBEsol": -9.87}, "principal_values_in_HSE06_MHz": [-23.2, 3.01, 1.19], "axis_of_b_in_HSE06": "0.93 0.26 -0.26", "quadrupole_coupling_eQVzz/h_MHz": {"HSE06": -1.32, "DD-PBE0": -0.83, "r²SCAN": -1.94, "PBEsol": -1.57}, "η_in_HSE06": 0.51}, {"nucleus": "¹⁷O", "count": 4, "place_Å": "-2.07 -5.20 1.01", "from_the_nearest_atom_with_the_most_spin_Å": 2.94, "neighbours": "6 Mg at 2.08 to 2.14 Å", "spin_on_each_atom": {"HSE06": 0.028, "DD-PBE0": 0.023, "r²SCAN": 0.035, "PBEsol": 0.039}, "spin_in_its_sphere_in_HSE06": {"s": 0.001, "p": 0.025}, "isotropic_a_MHz": {"HSE06": -1.04, "DD-PBE0": -1.26, "r²SCAN": -1.87, "PBEsol": -0.56}, "core's_part_of_a_in_HSE06_MHz": 2.03, "axial_b_MHz": {"HSE06": -2.54, "DD-PBE0": -2.21, "r²SCAN": -2.91, "PBEsol": -2.87}, "principal_values_in_HSE06_MHz": [-6.13, 1.51, 1.48], "axis_of_b_in_HSE06": "0.68 0.73 0.00", "quadrupole_coupling_eQVzz/h_MHz": {"HSE06": -0.7, "DD-PBE0": -0.68, "r²SCAN": -0.7, "PBEsol": -0.65}, "η_in_HSE06": 0.54}, {"nucleus": "¹⁷O", "count": 2, "place_Å": "0.00 1.06 5.20", "from_the_nearest_atom_with_the_most_spin_Å": 2.95, "neighbours": "6 Mg at 2.07 to 2.13 Å", "spin_on_each_atom": {"HSE06": 0.027, "DD-PBE0": 0.021, "r²SCAN": 0.037, "PBEsol": 0.043}, "spin_in_its_sphere_in_HSE06": {"p": 0.025}, "isotropic_a_MHz": {"HSE06": -0.97, "DD-PBE0": -1.11, "r²SCAN": -2.04, "PBEsol": -0.67}, "core's_part_of_a_in_HSE06_MHz": 1.97, "axial_b_MHz": {"HSE06": -2.48, "DD-PBE0": -2.07, "r²SCAN": -3.16, "PBEsol": -3.35}, "principal_values_in_HSE06_MHz": [-5.94, 1.53, 1.5], "axis_of_b_in_HSE06": "0.00 0.69 0.73", "quadrupole_coupling_eQVzz/h_MHz": {"HSE06": -0.71, "DD-PBE0": -0.65, "r²SCAN": -0.79, "PBEsol": -0.78}, "η_in_HSE06": 0.57}, {"nucleus": "¹⁷O", "count": 2, "place_Å": "0.00 -3.09 5.21", "from_the_nearest_atom_with_the_most_spin_Å": 2.94, "neighbours": "6 Mg at 2.06 to 2.13 Å", "spin_on_each_atom": {"HSE06": 0.026, "DD-PBE0": 0.022, "r²SCAN": 0.032, "PBEsol": 0.036}, "spin_in_its_sphere_in_HSE06": {"p": 0.024}, "isotropic_a_MHz": {"HSE06": -0.81, "DD-PBE0": -1.03, "r²SCAN": -1.56, "PBEsol": -0.35}, "core's_part_of_a_in_HSE06_MHz": 1.93, "axial_b_MHz": {"HSE06": -2.43, "DD-PBE0": -2.16, "r²SCAN": -2.76, "PBEsol": -2.78}, "principal_values_in_HSE06_MHz": [-5.67, 1.66, 1.58], "axis_of_b_in_HSE06": "0.00 -0.70 0.71", "quadrupole_coupling_eQVzz/h_MHz": {"HSE06": -0.65, "DD-PBE0": -0.65, "r²SCAN": -0.6, "PBEsol": -0.54}, "η_in_HSE06": 0.57}, {"nucleus": "²⁵Mg", "count": 2, "place_Å": "0.00 -5.35 1.01", "from_the_nearest_atom_with_the_most_spin_Å": 2.23, "neighbours": "6 O at 2.00 to 2.23 Å", "spin_on_each_atom": {"HSE06": 0.007, "DD-PBE0": 0.009, "r²SCAN": 0.005, "PBEsol": 0.005}, "spin_in_its_sphere_in_HSE06": {"s": -0.002, "p": 0.001, "d": 0.002}, "isotropic_a_MHz": {"HSE06": 2.82, "DD-PBE0": 2.66, "r²SCAN": 2.19, "PBEsol": 1.43}, "axial_b_MHz": {"HSE06": -0.4, "DD-PBE0": -0.46, "r²SCAN": -0.31, "PBEsol": -0.25}, "principal_values_in_HSE06_MHz": [3.22, 3.22, 2.01], "axis_of_b_in_HSE06": "0.00 1.00 0.03", "quadrupole_coupling_eQVzz/h_MHz": {"HSE06": 5.51, "DD-PBE0": 6.44, "r²SCAN": 3.72, "PBEsol": 2.21}, "η_in_HSE06": 0.09}, {"nucleus": "²⁵Mg", "count": 1, "place_Å": "0.00 -3.15 3.14", "from_the_nearest_atom_with_the_most_spin_Å": 2.12, "neighbours": "6 O at 2.06 to 2.12 Å", "spin_on_each_atom": {"HSE06": -0.009, "DD-PBE0": -0.009, "r²SCAN": -0.009, "PBEsol": -0.006}, "spin_in_its_sphere_in_HSE06": {"s": -0.002, "p": -0.002, "d": -0.001}, "isotropic_a_MHz": {"HSE06": 1.87, "DD-PBE0": 1.92, "r²SCAN": 1.73, "PBEsol": 1.75}, "axial_b_MHz": {"HSE06": 0.1, "DD-PBE0": 0.11, "r²SCAN": 0.06, "PBEsol": 0.08}, "principal_values_in_HSE06_MHz": [2.07, 1.79, 1.74], "axis_of_b_in_HSE06": "1.00 0.00 0.00", "quadrupole_coupling_eQVzz/h_MHz": {"HSE06": -2.42, "DD-PBE0": -2.94, "r²SCAN": -1.25, "PBEsol": -0.52}, "η_in_HSE06": 0.44}], "agreement_between_methods": {"about": "Each is against HSE06. The overlap is 1 − Σ|s − s′|/Σ(|s| + |s′|) over all atoms, and is 1 where their spins are the same. The counts and the mean are over the shells above that have a principal value of 5 MHz or more in HSE06, and the mean is of the changes' sizes, in the principal value whose axis lies nearest to that of HSE06's largest.", "DD-PBE0": {"overlap_of_the_atoms'_spins": 0.93, "shells_with_the_same_sign_of_a": "5 of 5", "same_strongest_shell": true, "mean_change_in_the_largest_principal_value_percent": 12}, "r²SCAN": {"overlap_of_the_atoms'_spins": 0.85, "shells_with_the_same_sign_of_a": "5 of 5", "same_strongest_shell": true, "mean_change_in_the_largest_principal_value_percent": 28}, "PBEsol": {"overlap_of_the_atoms'_spins": 0.73, "shells_with_the_same_sign_of_a": "5 of 5", "same_strongest_shell": true, "mean_change_in_the_largest_principal_value_percent": 15}}, "host_crystal": {"space_group": "Fm-3m", "primitive_cell_Å": ["2.1019 -2.1019 0.0000", "-2.1019 0.0000 -2.1019", "2.1019 2.1019 0.0000"], "supercell_matrix": [[1, 4, 5], [-1, -2, 3], [3, -2, -1]], "nearest_image_Å": 12.6}, "run_times": ["a rough start in PBEsol or PBEsol+U, an HSE06 relaxation, and the couplings in HSE06 and then in the three other methods, in VASP (159 atoms): 4,979 s on 16 vCPUs (AMD EPYC)."]}